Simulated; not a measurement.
{"formula": "TlH2PO3", "space_group": "Pna2_1", "property": "infrared spectrum", "method": {"name": "r²SCAN, from the harmonic vibrations at Γ and the Born charges", "program": "dft", "known_error": "In our tests of r²SCAN on 200 measured infrared and Raman lines of 41 crystals, half of the frequencies were within 1.6% and nine in ten within 7%, soft ones worst, but no intensity was compared with a measurement."}, "notes": ["By symmetry, the optical modes are 21A2, seen in Raman spectra alone; and 20A1 + 20B1 + 20B2, seen in both Raman and infrared spectra.", "Only a few kinds of bond are examined in naming a mode's motion, so it may also stretch others.", "The lines are at their harmonic, transverse frequencies. Stability away from Γ wasn't calculated. Intensities are areas, averaged over directions and for a mole of the formula as it's written. A relative one has the largest as 100, and is null where symmetry forbids the line. Brackets give the direction of the field that is absorbed. Only the main shares of the kinetic energy are given.", "The values leave out spin–orbit coupling.", "The remaining notes are on the crystal's structure and ground state.", "The gap in r²SCAN is typically 20 to 30% too narrow, by our tests.", "With spin–orbit coupling a gap in r²SCAN is usually too narrow, so it needn't be nearer the real one than the gap without."], "caution": "Some of these results are doubtful; see the notes after them.", "values": {"infrared_active_lines": 60, "strongest_line_cm-1": 2796, "its_intensity_km_per_mol": 1842, "total_intensity_km_per_mol": 7161, "highest_polar_longitudinal_frequency_cm-1": 2852, "lines": [{"frequency_cm-1": 31, "symmetry": "A2", "relative_intensity": null, "raman_active": true, "kinetic_energy": "Tl 80%"}, {"frequency_cm-1": 34, "symmetry": "A1 (∥ c)", "relative_intensity": 0, "raman_active": true, "kinetic_energy": "Tl 97%"}, {"frequency_cm-1": 41, "symmetry": "A2", "relative_intensity": null, "raman_active": true, "kinetic_energy": "Tl 74%, O 19%"}, {"frequency_cm-1": 43, "symmetry": "B2 (∥ b)", "relative_intensity": 0, "raman_active": true, "kinetic_energy": "Tl 99%"}, {"frequency_cm-1": 43, "symmetry": "B1 (∥ a)", "relative_intensity": 0, "raman_active": true, "kinetic_energy": "Tl 84%"}, {"frequency_cm-1": 51, "symmetry": "B2 (∥ b)", "relative_intensity": 0, "raman_active": true, "kinetic_energy": "Tl 95%"}, {"frequency_cm-1": 52, "symmetry": "B1 (∥ a)", "relative_intensity": 0, "raman_active": true, "kinetic_energy": "Tl 93%"}, {"frequency_cm-1": 52, "symmetry": "A2", "relative_intensity": null, "raman_active": true, "kinetic_energy": "Tl 76%"}, {"frequency_cm-1": 54, "symmetry": "A2", "relative_intensity": null, "raman_active": true, "kinetic_energy": "Tl 57%, O 30%"}, {"frequency_cm-1": 56, "symmetry": "A1 (∥ c)", "relative_intensity": 0, "raman_active": true, "kinetic_energy": "Tl 94%"}, {"frequency_cm-1": 67, "symmetry": "B2 (∥ b)", "relative_intensity": 0, "raman_active": true, "kinetic_energy": "O 56%, P 29%", "motion": "shifts H₂PO₃ groups"}, {"frequency_cm-1": 69, "symmetry": "B1 (∥ a)", "relative_intensity": 3, "raman_active": true, "kinetic_energy": "O 49%, Tl 27%, P 23%", "motion": "shifts H₂PO₃ groups"}, {"frequency_cm-1": 72, "symmetry": "A1 (∥ c)", "relative_intensity": 0, "raman_active": true, "kinetic_energy": "O 65%, P 21%", "motion": "shifts H₂PO₃ groups"}, {"frequency_cm-1": 78, "symmetry": "A2", "relative_intensity": null, "raman_active": true, "kinetic_energy": "O 93%", "motion": "turns H₂PO₃ groups"}, {"frequency_cm-1": 85, "symmetry": "A1 (∥ c)", "relative_intensity": 1, "raman_active": true, "kinetic_energy": "O 52%, P 32%", "motion": "shifts H₂PO₃ groups"}, {"frequency_cm-1": 90, "symmetry": "B2 (∥ b)", "relative_intensity": 0, "raman_active": true, "kinetic_energy": "O 92%", "motion": "turns H₂PO₃ groups"}, {"frequency_cm-1": 95, "symmetry": "B1 (∥ a)", "relative_intensity": 0, "raman_active": true, "kinetic_energy": "O 63%, P 30%", "motion": "shifts H₂PO₃ groups"}, {"frequency_cm-1": 101, "symmetry": "A1 (∥ c)", "relative_intensity": 1, "raman_active": true, "kinetic_energy": "O 72%, P 18%", "motion": "turns H₂PO₃ groups"}, {"frequency_cm-1": 106, "symmetry": "A2", "relative_intensity": null, "raman_active": true, "kinetic_energy": "O 57%, P 34%", "motion": "shifts H₂PO₃ groups"}, {"frequency_cm-1": 111, "symmetry": "B2 (∥ b)", "relative_intensity": 0, "raman_active": true, "kinetic_energy": "O 58%, P 26%"}, {"frequency_cm-1": 113, "symmetry": "B2 (∥ b)", "relative_intensity": 0, "raman_active": true, "kinetic_energy": "O 59%, P 31%", "motion": "shifts H₂PO₃ groups"}, {"frequency_cm-1": 116, "symmetry": "B1 (∥ a)", "relative_intensity": 1, "raman_active": true, "kinetic_energy": "O 88%", "motion": "turns H₂PO₃ groups"}, {"frequency_cm-1": 117, "symmetry": "A2", "relative_intensity": null, "raman_active": true, "kinetic_energy": "O 74%, P 21%"}, {"frequency_cm-1": 118, "symmetry": "A1 (∥ c)", "relative_intensity": 0, "raman_active": true, "kinetic_energy": "O 91%", "motion": "turns H₂PO₃ groups"}, {"frequency_cm-1": 130, "symmetry": "B1 (∥ a)", "relative_intensity": 0, "raman_active": true, "kinetic_energy": "O 71%, P 18%", "motion": "turns H₂PO₃ groups"}, {"frequency_cm-1": 130, "symmetry": "A1 (∥ c)", "relative_intensity": 0, "raman_active": true, "kinetic_energy": "O 80%"}, {"frequency_cm-1": 144, "symmetry": "B1 (∥ a)", "relative_intensity": 0, "raman_active": true, "kinetic_energy": "O 76%, P 15%"}, {"frequency_cm-1": 154, "symmetry": "A2", "relative_intensity": null, "raman_active": true, "kinetic_energy": "O 73%, P 20%"}, {"frequency_cm-1": 184, "symmetry": "B2 (∥ b)", "relative_intensity": 2, "raman_active": true, "kinetic_energy": "O 93%", "motion": "turns H₂PO₃ groups"}, {"frequency_cm-1": 236, "symmetry": "A1 (∥ c)", "relative_intensity": 0, "raman_active": true, "kinetic_energy": "O 70%, P 22%", "motion": "turns H₂PO₃ groups"}, {"frequency_cm-1": 245, "symmetry": "B1 (∥ a)", "relative_intensity": 2, "raman_active": true, "kinetic_energy": "O 72%, P 20%", "motion": "turns H₂PO₃ groups"}, {"frequency_cm-1": 246, "symmetry": "B2 (∥ b)", "relative_intensity": 2, "raman_active": true, "kinetic_energy": "O 80%, P 17%", "motion": "turns H₂PO₃ groups"}, {"frequency_cm-1": 258, "symmetry": "A2", "relative_intensity": null, "raman_active": true, "kinetic_energy": "O 83%", "motion": "turns H₂PO₃ groups"}, {"frequency_cm-1": 421, "symmetry": "A1 (∥ c)", "relative_intensity": 0, "raman_active": true, "kinetic_energy": "O 81%, P 15%", "motion": "bends H₂PO₃ groups"}, {"frequency_cm-1": 422, "symmetry": "B1 (∥ a)", "relative_intensity": 7, "raman_active": true, "kinetic_energy": "O 81%, P 15%", "motion": "bends H₂PO₃ groups"}, {"frequency_cm-1": 425, "symmetry": "B2 (∥ b)", "relative_intensity": 0, "raman_active": true, "kinetic_energy": "O 81%", "motion": "bends H₂PO₃ groups"}, {"frequency_cm-1": 433, "symmetry": "A2", "relative_intensity": null, "raman_active": true, "kinetic_energy": "O 80%", "motion": "bends H₂PO₃ groups"}, {"frequency_cm-1": 447, "symmetry": "B2 (∥ b)", "relative_intensity": 0, "raman_active": true, "kinetic_energy": "O 79%", "motion": "bends H₂PO₃ groups"}, {"frequency_cm-1": 447, "symmetry": "A2", "relative_intensity": null, "raman_active": true, "kinetic_energy": "O 80%", "motion": "bends H₂PO₃ groups"}, {"frequency_cm-1": 448, "symmetry": "B1 (∥ a)", "relative_intensity": 0, "raman_active": true, "kinetic_energy": "O 84%", "motion": "bends H₂PO₃ groups"}, {"frequency_cm-1": 449, "symmetry": "A1 (∥ c)", "relative_intensity": 0, "raman_active": true, "kinetic_energy": "O 86%", "motion": "bends H₂PO₃ groups"}, {"frequency_cm-1": 533, "symmetry": "A1 (∥ c)", "relative_intensity": 4, "raman_active": true, "kinetic_energy": "O 56%, P 42%", "motion": "bends H₂PO₃ groups"}, {"frequency_cm-1": 534, "symmetry": "A2", "relative_intensity": null, "raman_active": true, "kinetic_energy": "O 57%, P 41%", "motion": "bends H₂PO₃ groups"}, {"frequency_cm-1": 547, "symmetry": "B2 (∥ b)", "relative_intensity": 6, "raman_active": true, "kinetic_energy": "O 58%, P 40%", "motion": "bends H₂PO₃ groups"}, {"frequency_cm-1": 547, "symmetry": "B1 (∥ a)", "relative_intensity": 2, "raman_active": true, "kinetic_energy": "O 57%, P 40%", "motion": "bends H₂PO₃ groups"}, {"frequency_cm-1": 892, "symmetry": "A2", "relative_intensity": null, "raman_active": true, "kinetic_energy": "O 75%, P 23%", "motion": "stretches P–O"}, {"frequency_cm-1": 898, "symmetry": "B2 (∥ b)", "relative_intensity": 3, "raman_active": true, "kinetic_energy": "O 73%, P 23%", "motion": "stretches P–O"}, {"frequency_cm-1": 903, "symmetry": "A1 (∥ c)", "relative_intensity": 8, "raman_active": true, "kinetic_energy": "O 70%, P 26%", "motion": "stretches P–O"}, {"frequency_cm-1": 911, "symmetry": "B1 (∥ a)", "relative_intensity": 18, "raman_active": true, "kinetic_energy": "H 48%, O 37%"}, {"frequency_cm-1": 918, "symmetry": "A1 (∥ c)", "relative_intensity": 2, "raman_active": true, "kinetic_energy": "H 94%", "motion": "bends H₂PO₃ groups"}, {"frequency_cm-1": 924, "symmetry": "B1 (∥ a)", "relative_intensity": 0, "raman_active": true, "kinetic_energy": "H 51%, O 37%"}, {"frequency_cm-1": 934, "symmetry": "B2 (∥ b)", "relative_intensity": 5, "raman_active": true, "kinetic_energy": "H 95%", "motion": "bends H₂PO₃ groups"}, {"frequency_cm-1": 946, "symmetry": "A2", "relative_intensity": null, "raman_active": true, "kinetic_energy": "H 96%", "motion": "bends H₂PO₃ groups"}, {"frequency_cm-1": 987, "symmetry": "A1 (∥ c)", "relative_intensity": 2, "raman_active": true, "kinetic_energy": "H 61%, P 20%, O 19%", "motion": "bends H₂PO₃ groups"}, {"frequency_cm-1": 989, "symmetry": "B1 (∥ a)", "relative_intensity": 23, "raman_active": true, "kinetic_energy": "H 62%, P 21%, O 17%", "motion": "bends H₂PO₃ groups"}, {"frequency_cm-1": 1005, "symmetry": "B2 (∥ b)", "relative_intensity": 0, "raman_active": true, "kinetic_energy": "H 90%", "motion": "bends H₂PO₃ groups"}, {"frequency_cm-1": 1006, "symmetry": "A2", "relative_intensity": null, "raman_active": true, "kinetic_energy": "H 89%", "motion": "bends H₂PO₃ groups"}, {"frequency_cm-1": 1012, "symmetry": "A1 (∥ c)", "relative_intensity": 0, "raman_active": true, "kinetic_energy": "H 80%, O 16%", "motion": "bends H₂PO₃ groups"}, {"frequency_cm-1": 1012, "symmetry": "B1 (∥ a)", "relative_intensity": 0, "raman_active": true, "kinetic_energy": "H 78%, O 18%", "motion": "bends H₂PO₃ groups"}, {"frequency_cm-1": 1013, "symmetry": "B2 (∥ b)", "relative_intensity": 3, "raman_active": true, "kinetic_energy": "H 90%", "motion": "bends H₂PO₃ groups"}, {"frequency_cm-1": 1015, "symmetry": "A2", "relative_intensity": null, "raman_active": true, "kinetic_energy": "H 90%", "motion": "bends H₂PO₃ groups"}, {"frequency_cm-1": 1021, "symmetry": "A1 (∥ c)", "relative_intensity": 0, "raman_active": true, "kinetic_energy": "O 47%, H 43%"}, {"frequency_cm-1": 1022, "symmetry": "B1 (∥ a)", "relative_intensity": 11, "raman_active": true, "kinetic_energy": "O 47%, H 44%"}, {"frequency_cm-1": 1059, "symmetry": "B2 (∥ b)", "relative_intensity": 0, "raman_active": true, "kinetic_energy": "O 64%, P 32%", "motion": "stretches P–O symmetrically"}, {"frequency_cm-1": 1066, "symmetry": "A2", "relative_intensity": null, "raman_active": true, "kinetic_energy": "O 63%, P 32%", "motion": "stretches P–O symmetrically"}, {"frequency_cm-1": 1124, "symmetry": "A2", "relative_intensity": null, "raman_active": true, "kinetic_energy": "O 57%, P 40%", "motion": "stretches P–O antisymmetrically"}, {"frequency_cm-1": 1130, "symmetry": "B2 (∥ b)", "relative_intensity": 44, "raman_active": true, "kinetic_energy": "O 57%, P 40%", "motion": "stretches P–O antisymmetrically"}, {"frequency_cm-1": 1140, "symmetry": "A1 (∥ c)", "relative_intensity": 19, "raman_active": true, "kinetic_energy": "O 56%, P 41%", "motion": "stretches P–O antisymmetrically"}, {"frequency_cm-1": 1162, "symmetry": "B1 (∥ a)", "relative_intensity": 0, "raman_active": true, "kinetic_energy": "O 53%, P 38%", "motion": "stretches P–O antisymmetrically"}, {"frequency_cm-1": 1287, "symmetry": "A1 (∥ c)", "relative_intensity": 7, "raman_active": true, "kinetic_energy": "H 92%", "motion": "bends H₂PO₃ groups"}, {"frequency_cm-1": 1295, "symmetry": "B2 (∥ b)", "relative_intensity": 0, "raman_active": true, "kinetic_energy": "H 91%", "motion": "bends H₂PO₃ groups"}, {"frequency_cm-1": 1298, "symmetry": "A2", "relative_intensity": null, "raman_active": true, "kinetic_energy": "H 91%", "motion": "bends H₂PO₃ groups"}, {"frequency_cm-1": 1299, "symmetry": "B1 (∥ a)", "relative_intensity": 3, "raman_active": true, "kinetic_energy": "H 87%", "motion": "bends H₂PO₃ groups"}, {"frequency_cm-1": 2445, "symmetry": "A2", "relative_intensity": null, "raman_active": true, "kinetic_energy": "H 97%", "motion": "stretches P–H"}, {"frequency_cm-1": 2446, "symmetry": "A1 (∥ c)", "relative_intensity": 7, "raman_active": true, "kinetic_energy": "H 97%", "motion": "stretches P–H"}, {"frequency_cm-1": 2447, "symmetry": "B2 (∥ b)", "relative_intensity": 6, "raman_active": true, "kinetic_energy": "H 97%", "motion": "stretches P–H"}, {"frequency_cm-1": 2452, "symmetry": "B1 (∥ a)", "relative_intensity": 2, "raman_active": true, "kinetic_energy": "H 97%", "motion": "stretches P–H"}, {"frequency_cm-1": 2738, "symmetry": "A1 (∥ c)", "relative_intensity": 24, "raman_active": true, "kinetic_energy": "H 92%", "motion": "stretches O–H"}, {"frequency_cm-1": 2751, "symmetry": "B1 (∥ a)", "relative_intensity": 62, "raman_active": true, "kinetic_energy": "H 92%", "motion": "stretches O–H"}, {"frequency_cm-1": 2796, "symmetry": "B2 (∥ b)", "relative_intensity": 100, "raman_active": true, "kinetic_energy": "H 93%", "motion": "stretches O–H"}, {"frequency_cm-1": 2820, "symmetry": "A2", "relative_intensity": null, "raman_active": true, "kinetic_energy": "H 93%", "motion": "stretches O–H"}]}, "structure": {"cell": {"a": 6.655, "b": 6.842, "c": 8.879}, "sites": [["Tl", "4a", 0.0079, 0.0556, 0], ["H", "4a", 0.0543, 0.3917, 0.3688], ["H", "4a", 0.2186, 0.6969, 0.2185], ["P", "4a", 0.0333, 0.5091, 0.747], ["O", "4a", 0.1334, 0.6535, 0.6438], ["O", "4a", 0.1491, 0.5885, 0.1606], ["O", "4a", 0.1671, 0.3507, 0.8133]], "relaxed_in": "r²SCAN", "starting_structure": "a calculated one from the Materials Cloud three-dimensional crystals database, as copied in the data set Massive Atomic Diversity"}, "ground_state": {"method": "r²SCAN", "program": "dft", "energy_above_hull_meV_per_atom": 9, "magnetic_order": "none"}, "notes_on_the_results": {"notes": ["The Born charges, as means over directions and each element's atoms, are 1.72 for Tl, 0.28 for H, 3.07 for P and −1.79 for O. A line's dipole needn't follow from the mean Born charges, since their principal values run from −0.44 to 1.90 for H, from 1.99 to 3.91 for P and from −2.95 to −0.87 for O.", "A proton lies in a short hydrogen bond, which harmonic vibrations describe poorly."]}, "run_times": {"this_property": ["r²SCAN DFPT Γ-point phonons, permittivity and Born charges with their ground state (28 atoms, 24 k-points, further k-points of its own for the field's response): 64 s on 16 vCPUs (AMD EPYC)."]}}